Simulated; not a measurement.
{"step": "CH3C(C)CH3* → CH3C(C)CH2* + H*", "face": "CoAl(110)", "about": "Part of a network of reactions for the thermal atomic layer deposition of CoAl on itself. The slab was cut from the crystal at rev-vdW-DF2's lattice (a = 2.839 Å), and is 6.2 Å thick, with its lowest 50% of atoms held and Al and Co outermost. It's the face that NiAl and RhAl have lowest in rev-vdW-DF2, and its surface energy is 5% above that of CoAl's own lowest, (210), at the middle of the film's range of chemical potentials. In rev-vdW-DF2's tests of this slab with Cl, CO and an adatom, a finer k-mesh than the energies' moved an energy of adsorption by up to 0.02 eV (0.8%), a wider cell (where the site was the same) by 0.006 eV (0.3%), and more held layers by 0.04 eV (1.9%), where the percentages are of those energies' mean size. The clean slab has no moment in rev-vdW-DF2, but r²SCAN+rVV10 has a magnetic state that is 41 meV an atom lower, which isn't used.", "method": "Plane-wave PAW DFT in our DFT code. rev-vdW-DF2 made the structures and vibrations, from starts that learned potentials proposed, and r²SCAN+rVV10, optB88-vdW and RPBE are single points on those structures. optB88-vdW is close kin to rev-vdW-DF2, so their agreement shows little, and RPBE has no dispersion, so it binds large fragments too weakly. A star marks what is adsorbed. Each fragment is alone in its cell on a clean face, where a film that grows is crowded and rough. Energies are electronic, with no zero-point energy unless they say so. The slab is Al32Co32, with its lowest 32 atoms held, in a cell of 0.91 nm² by 22.5 Å, with a dipole correction. Its k-mesh is 2×2 shifted for structures and 3×3 shifted for energies, which are extrapolated from a Gaussian smearing of 0.2 eV. Each energy had a search for lower electronic states. rev-vdW-DF2's also tested for a magnet, and the other methods have spin only where it found one. Wavenumbers are with the slab held still, so by the reduced mass the stretch of a bond to one of its atoms is too low, by up to about half where that atom is much the lighter. Reactants and products are each at their lowest found, and apart, from runs that aren't among those timed here. Atoms count as bonded within 1.22 times the sum of their covalent radii plus 0.1 Å, and hollows of different stacking aren't told apart.", "search": "The learned potential PET-MAD began 18 scans and 40 guesses with the bonds half made, and refined the lowest, which it also tried at 24 other places. Another learned potential climbed from 32 copies of the lowest tops. DFT tried 4 of the lowest paths, and a lower one may exist. Moves between sites and conformers are taken to be faster than the step. One calculator jumped between all these structures, which is the likely cause of any warning on its trajectory's energy.", "known_errors": ["Against 15 barriers of small molecules on Ru, Rh, Ir and NiAl, derived from measurements (three are those of functionals that match molecular beams, one of them RPBE), the mean absolute error was 0.41 eV (46% of the mean size) in rev-vdW-DF2, 0.50 (55%) in r²SCAN+rVV10, 0.35 (39%) in optB88-vdW and 0.16 (18%) in RPBE. On average rev-vdW-DF2 put the 7 from the gas 0.56 eV (77%) too low, the 5 splittings on the surface 0.29 eV (31%) too low and the 3 recombinations 0.28 eV (22%) too high. In rev-vdW-DF2, 29 differences between them of over 0.2 eV (0.87 on average) were 58% off, and 86% had the right sign. So rev-vdW-DF2 missed our pass mark (0.2 eV and 25%, with differences under 50% off and 85% right in sign). RPBE met it. Trends between faces are barely tested. No measured case had a halogen, a precursor or a large ligand, or was on Mo or a silicide.", "A random 162 steps were searched again on PET-MAD alone, about three times as hard and from another seed. In rev-vdW-DF2 its top was over 0.1 eV lower (about 14% of a typical barrier) in 24, and that much higher in 11. Only 10 of the lower ones were converged saddles that lead to the products, and those were at most 0.5 eV lower.", "As a test of the program alone, VASP made r²SCAN+rVV10 single points on the same structures for 1099 steps of smaller fragments without spin. Its barriers differed from our DFT code's by a mean 0.004 eV (0.6% of their mean size), and by at most 0.03."], "outcome": "The top is a saddle that was converged on DFT's forces, with a negative curvature along its mode. DFT relaxations from its two sides gave the structures before and after it. Those could stop at 0.05 eV/Å, so either may be a shelf and no true minimum.", "top_above_the_reactants_eV": {"rev-vdW-DF2": 1.05, "r²SCAN+rVV10": 1.15, "optB88-vdW": 1.07, "RPBE": 1.16, "range": "0.11 eV, 10% of their mean size (0.10 eV without RPBE)"}, "reaction_energy_eV": {"rev-vdW-DF2": -0.07, "r²SCAN+rVV10": -0.18, "optB88-vdW": 0.03, "RPBE": 0.15, "range": "0.33 eV, 307% of their mean size (0.21 eV without RPBE)", "signs": "differ, but only by RPBE's"}, "rates": {"about": "By transition-state theory, at kT/h over the highest in free energy of the top and the two sides, with no tunnelling, diffusion or count of equivalent paths. Where two fragments meet, a constant is per site, and is to be multiplied by both coverages. The adsorbate's atoms vibrate harmonically on a rigid slab, with imaginary modes and those under 50 cm⁻¹ raised to that, which understates the entropy of what is loosely bound.", "°C": [200, 300, 400], "forward": {"rev-vdW-DF2_zero_point_change_to_the_top_eV": -0.19, "rev-vdW-DF2_prefactor_over_the_top_at_300_°C_per_s": "2.3e+12", "log10_rate_constant_per_s": {"rev-vdW-DF2": [3.2, 4.8, 6.0], "r²SCAN+rVV10": [2.1, 3.9, 5.2], "optB88-vdW": [2.9, 4.6, 5.8], "RPBE": [2.0, 3.8, 5.1], "range": [1.2, 1.0, 0.9], "range_without_RPBE": [1.1, 0.9, 0.8]}}, "backward": {"rev-vdW-DF2_zero_point_change_to_the_top_eV": -0.04, "rev-vdW-DF2_prefactor_over_the_top_at_300_°C_per_s": "8.3e+12", "log10_rate_constant_per_s": {"rev-vdW-DF2": [1.4, 3.4, 4.9], "r²SCAN+rVV10": [-0.8, 1.6, 3.3], "optB88-vdW": [2.3, 4.2, 5.5], "RPBE": [2.6, 4.4, 5.7], "range": [3.4, 2.8, 2.4], "range_without_RPBE": [3.1, 2.6, 2.2]}}}, "in_rev-vdW-DF2": {"apart": {"CH3C(C)CH3*": "C to 2 Al and 2 Co; C to 1 Co", "CH3C(C)CH2*": "C to 2 Al and 2 Co; C to 1 Co; C to 1 Al and 1 Co", "H*": "H to 2 Co"}, "along_the_path": {"before": {"eV_against_the_top_on_the_structures_mesh": -0.94, "parting_C3–H6_Å": 1.1, "bonded": "C to 1 Al and 2 Co"}, "top": {"eV_against_the_top_on_the_structures_mesh": 0.0, "parting_C3–H6_Å": 1.58, "bonded": "C to 1 Al and 2 Co; H to 1 Co"}, "after": {"eV_against_the_top_on_the_structures_mesh": -0.8, "parting_C3–H6_Å": 3.57, "bonded": "C to 2 Al and 2 Co; H to 1 Co"}}, "at_the_top": {"bonds_to_the_slab_Å": {"C1–Co(s)": [1.86, 1.91], "C1–Al(s)": [2.13], "H6–Co(s)": [1.73]}, "own_bonds_Å": {"C1–C2": 1.42, "C2–C3": 1.42, "C2–C7": 1.51}, "bader_charge_e": -0.95, "bader_charges_e": {"C1": -0.81, "C2": -0.04, "C3": -0.07, "C7": 0.01}, "work_function_eV": {"clean": 5.0, "with_it": 4.4}, "d_band_centre_of_the_bonded_atoms_when_clean_eV": -0.72, "largest_move_of_a_slab_atom_Å": 0.19, "wavenumbers_cm-1": "970i 88 103 144 205 255 290 351 476 487 545 577 813 849 934 975 993 1034 1115 1265 1318 1345 1410 1422 1433 2880 2973 2996 3027 3089", "structure_Å": "C1 0.00 0.00 1.18; C2 -0.68 0.49 2.32; C3 -0.68 1.89 2.58; H4 0.23 2.45 2.39; H5 -1.31 2.27 3.39; H6 -1.43 2.55 1.35; C7 -1.65 -0.38 3.09; H8 -1.45 -1.44 2.90; H9 -1.58 -0.18 4.17; H10 -2.69 -0.16 2.77; Al(s) -1.42 0.90 -0.13; Co(s) 1.09 0.76 -0.14; Co(s) -0.40 -1.37 -0.08; Co(s) -2.09 3.18 -0.12"}}, "run_times": ["a search for a fragment's poses with the learned potential PET-MAD (74 atoms): 585 s on 16 vCPUs (AMD EPYC).", "a search for a step's saddles with the learned potential PET-MAD (74 atoms): 664 s on 16 vCPUs (AMD EPYC).", "rev-vdW-DF2 search for a saddle and its ends in our DFT code, with the learned potential PET-MAD choosing the steps, 2 runs (74 atoms): 417 to 732 s each on 16 vCPUs (AMD EPYC).", "rev-vdW-DF2 relaxation of a slab in our DFT code (64 atoms): 17 s on 16 vCPUs (AMD EPYC).", "rev-vdW-DF2 single point on a slab in our DFT code, with a search for lower electronic states, 3 runs (64 to 74 atoms): 11 to 365 s each on 16 vCPUs (AMD EPYC).", "r²SCAN+rVV10 single point on a slab in our DFT code, with a search for lower electronic states, 2 runs (64 to 74 atoms): 62 to 156 s each on 16 vCPUs (AMD EPYC, Intel Xeon).", "optB88-vdW single point on a slab in our DFT code, with a search for lower electronic states, 2 runs (64 to 74 atoms): 23 to 40 s each on 16 vCPUs (AMD EPYC).", "RPBE single point on a slab in our DFT code, with a search for lower electronic states, 2 runs (64 to 74 atoms): 15 to 37 s each on 16 vCPUs (AMD EPYC).", "searches for saddles and their ends with a learned potential, and not DFT (74 atoms): 6 s on one shared H100.", "rev-vdW-DF2 force constants of an adsorbate by finite differences in our DFT code, 2 runs (74 atoms): 293 to 305 s each on 16 vCPUs (AMD EPYC)."]}